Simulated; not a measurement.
{"molecule": "Ga(vinyl)2", "what": "The cross section and rate for the ionisation of divinylgallium by electrons, with its polarisability, in the gas", "formula": "C4H6Ga", "ligands": {"vinyl": "vinyl"}, "about": "Each species is calculated as one molecule in vacuum, in its lowest form found. Molecules are chosen to fill series, and some have never been made.", "series": ["The ions of M(vinyl)2, in the gas", "The ions of GaX2, in the gas", "The ions of GaMe₂₋ₙ(vinyl)ₙ, in the gas", "The ions of Ga(vinyl)ₙ, in the gas"], "method": {"structure": "The lowest form found of the neutral, a doublet, from starts that the learned potential OrbMol-v2 proposed. It was relaxed in ωB97X-D3(BJ), in PySCF.", "cross_section": "The binary-encounter-Bethe (BEB) model of Kim and Rudd (Phys. Rev. A 50, 3954), a formula with no fitted constant, on the binding and kinetic energies of Hartree–Fock orbitals from PySCF 2.15.1. Those are in def2-TZVP. The level with the largest share (99%) of the orbital that ωB97X-D3(BJ)'s ion lacks is moved to ωB97M-V's vertical ionisation energy, as is any that lies above that, and the others keep Hartree–Fock's energies, which are often too deep. The rates depend strongly on those levels, so they're rougher than the peak. It's the total over all the ions that a collision gives, but leaves out excitation followed by autoionisation. Orbitals of like energies are listed together. Atoms beyond Ne have that basis uncontracted, and SBKJC core potentials, after Huo and Kim (Chem. Phys. Lett. 319, 576). Ionisation from those cores is left out.", "on_G₀W₀'s_levels": "The same sum, on ωB97X-D3(BJ)'s orbitals in that basis, with their binding energies from PySCF's G₀W₀ (density-fitted, by analytic continuation), and with no level moved. Each estimates a band of the photoelectron spectrum, without spin–orbit coupling, though beyond about 20 eV a real band often breaks up into satellites. Levels that DFT puts deeper than 40 eV only keep DFT's energies, and are marked so. A level's make-up is Löwdin's, in the free atoms' orbitals. Each spin has levels of its own, which only roughly stand for the ion's multiplets.", "dipole_and_polarisability": "ωB97M-V without its VV10 term, in PySCF, with all electrons in x2c-TZVPPall and diffuse functions. The polarisability is the electronic part alone, from the dipole in small static fields."}, "checks_against_measurements": ["On 13 measured peak cross sections of main-group molecules (etchants, CO2 and halides of Si, Ga, Ge and Sn), BEB on Hartree–Fock's levels is off by a mean of 1.54 Å² (20.6%), and it misses the limits that were set beforehand (20% in values, 50% in their differences, and 85% of those with the right sign). Its mean signed error is -9.8%, and its largest is 3.71 Å². Its differences between related molecules are 38% off, and 10 of the 11 that are clearly not zero have the right sign. On those 13, BEB on G₀W₀'s levels is off by 22.7%, and misses the limits too. On 7 more (alcohols, oxides of nitrogen and C2H2), which are too few to judge, the two are off by 12.5% and 20.6%, or 16.1% and 19.5% with a rough value for SiMe4.", "The rates, and the cross sections away from the peak, aren't checked.", "On 240 measured photoelectron bands up to 20 eV, of 50 small closed-shell molecules with no metal (matched in order), G₀W₀ is off by a mean of 0.24 eV (1.6%) and at most 1.0 eV, which passes the limit of 3% that was set beforehand. On 58 measured first bands of closed shells, many with heavy atoms, G₀W₀ is off by a mean of 0.15 eV (1.3%) and at most 0.5 eV, which passes the limit of 3% that was set beforehand. Radicals' aren't checked.", "On 16 measured polarisabilities (of hydrides, halides, three metallocenes and OsO4), ωB97M-V is off by a mean of 0.31 Å³ (3.6%), which passes the limit of 6% that was set beforehand, as do its trends. It had no case like this one, so this counts as unchecked."], "vertical_ionisation_energy_eV": {"ωB97M-V": 7.15, "PBE0-D3(BJ)": 7.16, "r²SCAN-D4": 7.22, "B2GP-PLYP-D3(BJ)": 7.13, "CCSD(T)": 7.19}, "Hartree–Fock_orbitals_[binding_eV,kinetic_eV,electrons]": [[7.8, 23.6, 1, "moved to the ionisation energy"], [10.2, 26.8, 2], [10.3, 36.5, 1], [10.5, 24.8, 2], [11.1, 36.7, 1], [12.9, 28.4, 1], [13.6, 27.4, 1], [15.0, 34.3, 2], [15.8, 33.3, 2], [17.0, 26.8, 3], [17.3, 25.5, 1], [20.8, 35.0, 3], [21.2, 33.5, 1], [27.8, 45.8, 4], [31.5, 349.1, 10], [122.7, 166.8, 6], [178.7, 88.6, 2], [305.4, 435.9, 8]], "BEB_cross_section_Å²": {"8 eV": 0.151, "10 eV": 0.507, "12 eV": 1.41, "15 eV": 2.98, "20 eV": 5.69, "30 eV": 9.52, "50 eV": 12.6, "70 eV": 13.1, "100 eV": 12.6, "200 eV": 9.97, "500 eV": 5.96, "1000 eV": 3.69}, "its_peak": {"eV": 70, "Å²": 13.1}, "BEB_rate_coefficient_for_Maxwellian_electrons_m³_per_s": {"kT = 2 eV": {"value": 7.9e-16, "with_the_methods'_highest_and_lowest_ionisation_energies": [7.7e-16, 7.9e-16]}, "kT = 3 eV": {"value": 4.5e-15, "with_the_methods'_highest_and_lowest_ionisation_energies": [4.5e-15, 4.6e-15]}, "kT = 5 eV": {"value": 2.3e-14, "with_the_methods'_highest_and_lowest_ionisation_energies": [2.3e-14, 2.3e-14]}, "kT = 10 eV": {"value": 1e-13, "with_the_methods'_highest_and_lowest_ionisation_energies": [1e-13, 1e-13]}}, "on_G₀W₀'s_levels": {"G₀W₀_levels_[binding_eV,kinetic_eV,electrons,make-up]": [[7.4, 26.2, 1, "49% Ga 4p, 24% Ga 4s"], [9.8, 38.6, 1, "61% C 2p"], [10.2, 29.2, 2, "98% C 2p"], [10.3, 39.0, 1, "62% C 2p"], [10.5, 26.7, 2, "93% C 2p"], [12.4, 29.0, 1, "47% C 2p, 32% H 1s"], [12.8, 28.4, 1, "45% C 2p, 34% H 1s"], [13.8, 35.5, 2, "64% C 2p, 29% H 1s"], [14.5, 34.3, 2, "68% C 2p"], [15.7, 27.3, 4, "66% C 2p, 23% H 1s"], [18.6, 38.7, 2, "32% H 1s, 32% C 2s"], [18.9, 35.0, 2, "32% C 2s, 30% C 2p"], [24.0, 86.9, 2, "54% C 2s"], [24.1, 116.8, 2, "50% C 2s, 23% Ga 3d"], [25.6, 309.9, 6, "87% Ga 3d"], [25.8, 354.5, 4, "100% Ga 3d"], [104.8, 165.7, 6, "100% Ga 3p", "DFT's"], [155.7, 87.9, 2, "99% Ga 3s", "DFT's"], [279.5, 435.4, 8, "99% C 1s", "DFT's"]], "BEB_cross_section_Å²": {"8 eV": 0.0988, "10 eV": 0.427, "12 eV": 1.37, "15 eV": 3.08, "20 eV": 6.14, "30 eV": 10.3, "50 eV": 13.5, "70 eV": 14.0, "100 eV": 13.5, "200 eV": 10.8, "500 eV": 6.49, "1000 eV": 4.03}, "its_peak": {"eV": 70, "Å²": 14.0}, "BEB_rate_coefficient_for_Maxwellian_electrons_m³_per_s": {"kT = 2 eV": 7.4e-16, "kT = 3 eV": 4.5e-15, "kT = 5 eV": 2.4e-14, "kT = 10 eV": 1.1e-13}, "agreement": "Its first level, at 7.36 eV, is 3% above ωB97M-V's vertical ionisation energy. Its peak is 7% above that on Hartree–Fock's levels, and its rate at kT = 3 eV is within 1% of theirs."}, "in_ωB97M-V": {"dipole_moment_D": 0.38, "mean_polarisability_Å³": 13.3}, "atoms_in_ωB97X-D3(BJ)_Å": "Ga 0.000 0.000 0.000; C 2.548 -1.351 0.408; C 1.956 -0.176 0.200; H 3.627 -1.452 0.518; H 1.977 -2.274 0.479; H 2.593 0.708 0.139; C -2.140 1.926 -0.444; C -0.824 1.768 -0.303; H -2.598 2.900 -0.611; H -2.825 1.083 -0.398; H -0.198 2.660 -0.363", "run_times": ["ωB97X-D3(BJ) relaxations of a neutral species, with its vibrations, and its single points in four functionals and with spin–orbit coupling, and its ions at that structure, its Hartree–Fock orbitals and its dipole in small fields, in PySCF (11 atoms): 924 s on 4 vCPUs (AMD EPYC).", "ωB97X-D3(BJ) single points of a neutral and its cation, with the neutral's Hartree–Fock orbitals and G0W0 levels, in PySCF (11 atoms): 109 s on 4 vCPUs (AMD EPYC)."]}